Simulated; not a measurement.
{"series": "Responses to fields and strains: Fluorite oxides with 4 Ta on cation sites and 4 N on anion sites, in a cell of 32 formula units, stress-free", "what_changes": "the host", "about": "These values are gathered from the members' own records, and the series may have further members that aren't given here. A pair of members is compared in the methods that have both. The methods disagree on it if two put it in opposite orders, each by more than any stated margin, and it's otherwise too close to tell if one is within that margin. Signs are counted likewise. A percentage is null where the mean size is within the margin. Agreement between methods doesn't show that they're right.", "quantities": [{"quantity": "the polar phase's mean static permittivity", "methods_and_checks": ["DFT, for one domain at 0 K, from structures that the learned potential PET-MAD proposed. Each functional has its own relaxations. Against measurements, the static permittivity of stress-free cells in r²SCAN+rVV10 had errors of −31 to +145% (8 values) in HfO2 and its alloys and −11 to +27% (6 values) in ZrO2 and its alloys."], "members": [{"member": "Hf0.5Zr0.5O2", "r²SCAN+rVV10": 24.4, "r²SCAN": 25.3, "PBEsol": 25.7, "LDA": 24.2, "HSE06": 24.2}, {"member": "HfO2", "r²SCAN+rVV10": 22.6, "r²SCAN": 23.5, "PBEsol": 24.0, "LDA": 22.7, "HSE06": 22.5}, {"member": "ZrO2", "r²SCAN+rVV10": 26.4, "r²SCAN": 27.3, "PBEsol": 27.6, "LDA": 25.7, "HSE06": 26.1}], "agreement": {"margin": 0.3, "all methods": {"on_each_member's_sign": {"agree": 3, "disagree": 0}, "on_each_pair's_order": {"agree": 3, "disagree": 0}}, "r²SCAN against r²SCAN+rVV10": {"on_each_member's_sign": {"agree": 3, "disagree": 0}, "on_each_pair's_order": {"agree": 3, "disagree": 0}, "mean_difference": 0.9, "mean_absolute_difference_as_percent_of_the_mean_size": 3.7, "mean_absolute_difference_in_changes_between_members_as_percent_of_their_mean_size": 0.0}, "PBEsol against r²SCAN+rVV10": {"on_each_member's_sign": {"agree": 3, "disagree": 0}, "on_each_pair's_order": {"agree": 3, "disagree": 0}, "mean_difference": 1.3, "mean_absolute_difference_as_percent_of_the_mean_size": 5.3, "mean_absolute_difference_in_changes_between_members_as_percent_of_their_mean_size": 5.3}, "LDA against r²SCAN+rVV10": {"on_each_member's_sign": {"agree": 3, "disagree": 0}, "on_each_pair's_order": {"agree": 3, "disagree": 0}, "mean_difference": -0.267, "mean_absolute_difference_as_percent_of_the_mean_size": 1.4, "mean_absolute_difference_in_changes_between_members_as_percent_of_their_mean_size": 21.1}, "HSE06 against r²SCAN+rVV10": {"on_each_member's_sign": {"agree": 3, "disagree": 0}, "on_each_pair's_order": {"agree": 3, "disagree": 0}, "mean_difference": -0.2, "mean_absolute_difference_as_percent_of_the_mean_size": 0.8, "mean_absolute_difference_in_changes_between_members_as_percent_of_their_mean_size": 5.3}}}, {"quantity": "the polar phase's e33, in C/m²", "methods_and_checks": ["DFT, for one domain at 0 K, from structures that the learned potential PET-MAD proposed. Each functional has its own relaxations. Signs are for an axis along the polarisation, as counted from the fluorite structure. This quantity wasn't checked against measurements in HfO2 or ZrO2."], "members": [{"member": "Hf0.5Zr0.5O2", "r²SCAN+rVV10": -1.31, "r²SCAN": -1.21, "PBEsol": -1.22, "LDA": -1.37, "HSE06": -1.21}, {"member": "HfO2", "r²SCAN+rVV10": -1.21, "r²SCAN": -1.12, "PBEsol": -1.14, "LDA": -1.25, "HSE06": -1.16}, {"member": "ZrO2", "r²SCAN+rVV10": -1.48, "r²SCAN": -1.37, "PBEsol": -1.34, "LDA": -1.53, "HSE06": -1.31}], "agreement": {"margin": 0.015, "all methods": {"on_each_member's_sign": {"agree": 3, "disagree": 0}, "on_each_pair's_order": {"agree": 3, "disagree": 0}}, "r²SCAN against r²SCAN+rVV10": {"on_each_member's_sign": {"agree": 3, "disagree": 0}, "on_each_pair's_order": {"agree": 3, "disagree": 0}, "mean_difference": 0.1, "mean_absolute_difference_as_percent_of_the_mean_size": 7.5, "mean_absolute_difference_in_changes_between_members_as_percent_of_their_mean_size": 7.4}, "PBEsol against r²SCAN+rVV10": {"on_each_member's_sign": {"agree": 3, "disagree": 0}, "on_each_pair's_order": {"agree": 3, "disagree": 0}, "mean_difference": 0.1, "mean_absolute_difference_as_percent_of_the_mean_size": 7.5, "mean_absolute_difference_in_changes_between_members_as_percent_of_their_mean_size": 25.9}, "LDA against r²SCAN+rVV10": {"on_each_member's_sign": {"agree": 3, "disagree": 0}, "on_each_pair's_order": {"agree": 3, "disagree": 0}, "mean_difference": -0.05, "mean_absolute_difference_as_percent_of_the_mean_size": 3.8, "mean_absolute_difference_in_changes_between_members_as_percent_of_their_mean_size": 7.4}, "HSE06 against r²SCAN+rVV10": {"on_each_member's_sign": {"agree": 3, "disagree": 0}, "on_each_pair's_order": {"agree": 3, "disagree": 0}, "mean_difference": 0.107, "mean_absolute_difference_as_percent_of_the_mean_size": 8.0, "mean_absolute_difference_in_changes_between_members_as_percent_of_their_mean_size": 44.4}}}, {"quantity": "the polar phase's d33 with its plane clamped, in pm/V", "methods_and_checks": ["DFT, for one domain at 0 K, from structures that the learned potential PET-MAD proposed. Each functional has its own relaxations. Signs are for an axis along the polarisation, as counted from the fluorite structure. This quantity wasn't checked against measurements in HfO2 or ZrO2."], "members": [{"member": "Hf0.5Zr0.5O2", "r²SCAN+rVV10": -3.2, "r²SCAN": -2.95, "PBEsol": -3.09, "LDA": -3.34, "HSE06": -2.87}, {"member": "HfO2", "r²SCAN+rVV10": -2.84, "r²SCAN": -2.63, "PBEsol": -2.8, "LDA": -2.96, "HSE06": -2.69}, {"member": "ZrO2", "r²SCAN+rVV10": -3.74, "r²SCAN": -3.45, "PBEsol": -3.52, "LDA": -3.86, "HSE06": -3.17}], "agreement": {"margin": 0.05, "all methods": {"on_each_member's_sign": {"agree": 3, "disagree": 0}, "on_each_pair's_order": {"agree": 3, "disagree": 0}}, "r²SCAN against r²SCAN+rVV10": {"on_each_member's_sign": {"agree": 3, "disagree": 0}, "on_each_pair's_order": {"agree": 3, "disagree": 0}, "mean_difference": 0.25, "mean_absolute_difference_as_percent_of_the_mean_size": 7.7, "mean_absolute_difference_in_changes_between_members_as_percent_of_their_mean_size": 8.9}, "PBEsol against r²SCAN+rVV10": {"on_each_member's_sign": {"agree": 3, "disagree": 0}, "on_each_pair's_order": {"agree": 3, "disagree": 0}, "mean_difference": 0.123, "mean_absolute_difference_as_percent_of_the_mean_size": 3.8, "mean_absolute_difference_in_changes_between_members_as_percent_of_their_mean_size": 20.0}, "LDA against r²SCAN+rVV10": {"on_each_member's_sign": {"agree": 3, "disagree": 0}, "on_each_pair's_order": {"agree": 3, "disagree": 0}, "mean_difference": -0.127, "mean_absolute_difference_as_percent_of_the_mean_size": 3.9, "mean_absolute_difference_in_changes_between_members_as_percent_of_their_mean_size": 2.2}, "HSE06 against r²SCAN+rVV10": {"on_each_member's_sign": {"agree": 3, "disagree": 0}, "on_each_pair's_order": {"agree": 3, "disagree": 0}, "mean_difference": 0.35, "mean_absolute_difference_as_percent_of_the_mean_size": 10.7, "mean_absolute_difference_in_changes_between_members_as_percent_of_their_mean_size": 46.7}}}, {"quantity": "the tetragonal phase's mean static permittivity", "methods_and_checks": ["DFT, for one domain at 0 K, from structures that the learned potential PET-MAD proposed. Each functional has its own relaxations. Against measurements, the static permittivity of stress-free cells in r²SCAN+rVV10 had errors of −31 to +145% (8 values) in HfO2 and its alloys and −11 to +27% (6 values) in ZrO2 and its alloys."], "members": [{"member": "Hf0.5Zr0.5O2", "note": "In every method the tetragonal cell has distorted with the cell's own period, and only 71 to 75% of the Hf and Zr that could have eight bonds keep them. That can halve its permittivity. The tetragonal phase's atoms moved further after its cell was relaxed, which leaves a stress of 0.7 GPa in r²SCAN+rVV10.", "r²SCAN+rVV10": 46.7, "r²SCAN": 59.5, "PBEsol": 51.2, "LDA": 46.9, "HSE06": 50.8}, {"member": "HfO2", "note": "In every method the tetragonal cell has distorted with the cell's own period, and only 25 to 57% of the Hf and Zr that could have eight bonds keep them. That can halve its permittivity.", "r²SCAN+rVV10": 31.7, "r²SCAN": 37.3, "PBEsol": 32.7, "LDA": 28.4, "HSE06": 28.6}, {"member": "ZrO2", "r²SCAN+rVV10": 47.2, "r²SCAN": 50.9, "PBEsol": 51.0, "LDA": 47.5, "HSE06": 50.7}], "agreement": {"margin": 0.5, "all methods": {"on_each_member's_sign": {"agree": 3, "disagree": 0}, "on_each_pair's_order": {"agree": 2, "disagree": 1}}, "r²SCAN against r²SCAN+rVV10": {"on_each_member's_sign": {"agree": 3, "disagree": 0}, "on_each_pair's_order": {"agree": 2, "disagree": 0, "too_close_to_tell": 1}, "mean_difference": 7.37, "mean_absolute_difference_as_percent_of_the_mean_size": 17.6, "mean_absolute_difference_in_changes_between_members_as_percent_of_their_mean_size": 58.7}, "PBEsol against r²SCAN+rVV10": {"on_each_member's_sign": {"agree": 3, "disagree": 0}, "on_each_pair's_order": {"agree": 2, "disagree": 0, "too_close_to_tell": 1}, "mean_difference": 3.1, "mean_absolute_difference_as_percent_of_the_mean_size": 7.4, "mean_absolute_difference_in_changes_between_members_as_percent_of_their_mean_size": 22.6}, "LDA against r²SCAN+rVV10": {"on_each_member's_sign": {"agree": 3, "disagree": 0}, "on_each_pair's_order": {"agree": 2, "disagree": 0, "too_close_to_tell": 1}, "mean_difference": -0.933, "mean_absolute_difference_as_percent_of_the_mean_size": 3.0, "mean_absolute_difference_in_changes_between_members_as_percent_of_their_mean_size": 23.2}, "HSE06 against r²SCAN+rVV10": {"on_each_member's_sign": {"agree": 3, "disagree": 0}, "on_each_pair's_order": {"agree": 2, "disagree": 0, "too_close_to_tell": 1}, "mean_difference": 1.5, "mean_absolute_difference_as_percent_of_the_mean_size": 8.5, "mean_absolute_difference_in_changes_between_members_as_percent_of_their_mean_size": 46.5}}}, {"quantity": "the monoclinic phase's mean static permittivity", "methods_and_checks": ["DFT, for one domain at 0 K, from structures that the learned potential PET-MAD proposed. Each functional has its own relaxations. Against measurements, the static permittivity of stress-free cells in r²SCAN+rVV10 had errors of −31 to +145% (8 values) in HfO2 and its alloys and −11 to +27% (6 values) in ZrO2 and its alloys."], "members": [{"member": "Hf0.5Zr0.5O2", "r²SCAN+rVV10": 19.8, "r²SCAN": 20.2, "PBEsol": 20.7, "LDA": 19.7, "HSE06": 19.4}, {"member": "HfO2", "r²SCAN+rVV10": 18.8, "r²SCAN": 19.2, "PBEsol": 19.7, "LDA": 18.9, "HSE06": 18.4}, {"member": "ZrO2", "r²SCAN+rVV10": 21.0, "r²SCAN": 21.5, "PBEsol": 21.9, "LDA": 20.7, "HSE06": 20.5}], "agreement": {"margin": 0.2, "all methods": {"on_each_member's_sign": {"agree": 3, "disagree": 0}, "on_each_pair's_order": {"agree": 3, "disagree": 0}}, "r²SCAN against r²SCAN+rVV10": {"on_each_member's_sign": {"agree": 3, "disagree": 0}, "on_each_pair's_order": {"agree": 3, "disagree": 0}, "mean_difference": 0.433, "mean_absolute_difference_as_percent_of_the_mean_size": 2.2, "mean_absolute_difference_in_changes_between_members_as_percent_of_their_mean_size": 4.5}, "PBEsol against r²SCAN+rVV10": {"on_each_member's_sign": {"agree": 3, "disagree": 0}, "on_each_pair's_order": {"agree": 3, "disagree": 0}, "mean_difference": 0.9, "mean_absolute_difference_as_percent_of_the_mean_size": 4.5, "mean_absolute_difference_in_changes_between_members_as_percent_of_their_mean_size": 0.0}, "LDA against r²SCAN+rVV10": {"on_each_member's_sign": {"agree": 3, "disagree": 0}, "on_each_pair's_order": {"agree": 3, "disagree": 0}, "mean_difference": -0.1, "mean_absolute_difference_as_percent_of_the_mean_size": 0.8, "mean_absolute_difference_in_changes_between_members_as_percent_of_their_mean_size": 18.2}, "HSE06 against r²SCAN+rVV10": {"on_each_member's_sign": {"agree": 3, "disagree": 0}, "on_each_pair's_order": {"agree": 3, "disagree": 0}, "mean_difference": -0.433, "mean_absolute_difference_as_percent_of_the_mean_size": 2.2, "mean_absolute_difference_in_changes_between_members_as_percent_of_their_mean_size": 4.5}}}]}